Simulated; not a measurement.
{"pair": "P–Cd", "atomic_numbers": [15, 48], "series": ["Short-range repulsion between P and another atom", "Short-range repulsion between Cd and another atom"], "about": "The energy of two neutral atoms as they're pushed together, over that of the separate atoms in the same method. It sets how an ion scatters and slows in plasma etching, sputtering and implantation. Each value is that of the lowest electronic state found with the nuclei at rest. A real collision can be too fast to stay in that state, and can eject electrons, and in a solid the neighbours change the last few eV.", "method": "All-electron calculations in PySCF, spin-unrestricted, with scalar relativity (spin-free X2C), Gaussian nuclei, density fitting and no spin–orbit coupling. The basis is Dyall's uncontracted all-electron triple-zeta one, to which we added even-tempered diffuse functions, and d and f functions in its gaps. It has no counterpoise correction. Of the functionals, r²SCAN is the main one, and only ωB97M-V has a term for dispersion.", "search": "At each distance r²SCAN searched the spins and the numbers of filled σ, π, δ and φ orbitals, in the like double-zeta basis, with real orbitals and the symmetry C2v. It moved one electron at a time, tried the neighbouring distances' configurations and orbitals, and tried opposite spins on the two atoms. The other methods ranked up to twelve of its configurations within 2 eV of its lowest, in that basis. Its own lowest few and each of theirs were then run in the triple-zeta basis, where each method gives its lowest. They all start from r²SCAN's orbitals, so they can miss a state that it puts higher or lacks, as where Hartree–Fock would part the two spins further, or slide into another of the same symmetry. No solution's stability was tested, so one may be a saddle point, and too high. For each free atom, up to eight within 2 eV were run in every method. A d-block atom was also run from every high-spin filling of its s and d orbitals, and of their hybrids. Under about 100 eV, Hartree–Fock then made a like search of its own for the pair, and gives the lower of its two results. MP2 and CCSD(T) weren't run on that search's states.", "correlated_methods": "CCSD(T) is unrestricted MP2 in the triple-zeta basis, plus the difference between CCSD(T) and MP2 in the double-zeta one, without its highest empty orbitals. For the pair it's the lowest over the configurations that are lowest in r²SCAN, ωB97M-V or MP2. A run with an amplitude over 0.6 has broken down, and isn't counted, for the pair or for an atom. CCSD(T) also needs the same Hartree–Fock determinant in both bases. So under 100 eV it isn't given where a jump in the difference between their MP2 correlation energies suggests otherwise, as at about 0.2% of points. MP2 and CCSD(T) correlate the outer 33 of the 63 electrons, and are given only at distances where a gap still lies between those and the rest. In MP2 tests of four heavy pairs that freeze shallow shells, that raised the repulsion by up to 4% at 20 to 110 eV, and by up to 16% at a few eV.", "formulas": "ZBL, Kr–C and Molière aren't calculations of this pair. They're the general screened Coulomb formulas that simulators of sputtering and implantation use, with the last two on Firsov's screening length, as in SDTrimSP's manual (Mutzke et al., report IPP 2019-02).", "numerical_checks": "A sample of 89 pairs was searched again, about twice as widely. Atoms with open d shells are the hardest to search, and there is one such atom in 39 of those pairs, and two in 14. Of the sample's 1845 distances, the second search was over 0.05 eV lower at 5 (at worst by 0.08 eV, for Mg–La at 2.2 Å, or 4% of its energy of 2.11 eV), and the first at 4 (at worst by 0.12 eV, for Br–Zr at 2 Å, or 7.1% of its energy of -1.67 eV). At 24 test geometries of 12 pairs, a much finer grid, exact integrals on the same density, and dropping fewer nearly dependent functions each moved r²SCAN's repulsion by at most 0.004 eV, and at most 0.7%.", "lab_check": "This sort of pair hasn't been checked against measurements, which we have only for pairs of noble gases. Pairs of noble gases missed our check against 26 curves of 14 pairs, which were fitted to the scattering of fast beams between 1954 and 1974, and mostly come from one review (Leonas, Sov. Phys. Usp. 15, 266 (1973)). At the middles of those curves, from 0.4 to 78 eV, r²SCAN's closest approach is off by a mean 5.4% (the mark was 5%, the signed mean is +3.7% and the worst 13%), CCSD(T)'s by 5.4% and the ZBL formula's by 9.7%. In its changes between pairs, of a mean 0.61 Å, r²SCAN is off by 21% (the mark was a third), with the right sign in 219 of the 222 over 0.1 Å.", "doubts": ["Some of these results are doubtful; see the notes after them."], "free_atoms_in_r²SCAN": {"P": {"spin": 3, "highest_filled_level_eV": -6.68}, "Cd": {"spin": 0, "highest_filled_level_eV": -5.84}}, "energies_eV": [{"distance_Å": 0.25, "r²SCAN": 7751.5, "LDA": 7732.8, "PBE0": 7748.1, "ωB97M-V": 7752.0, "Hartree–Fock": 7762.8, "MP2": 7756.0, "CCSD(T)": 7756.9, "ZBL": 7783.6, "Kr–C": 7664.3, "Molière": 7637.2}, {"distance_Å": 0.3, "r²SCAN": 5154.2, "LDA": 5137.8, "PBE0": 5151.7, "ωB97M-V": 5155.3, "Hartree–Fock": 5166.0, "MP2": 5158.7, "CCSD(T)": 5159.9, "ZBL": 5068.7, "Kr–C": 5026.7, "Molière": 5176.2}, {"distance_Å": 0.35, "r²SCAN": 3583.2, "LDA": 3569.6, "PBE0": 3581.2, "ωB97M-V": 3583.8, "Hartree–Fock": 3593.1, "MP2": 3586.8, "CCSD(T)": 3587.6, "ZBL": 3443.6, "Kr–C": 3432.4, "Molière": 3672.0}, {"distance_Å": 0.4, "r²SCAN": 2515.1, "LDA": 2504.3, "PBE0": 2513.5, "ωB97M-V": 2515.4, "Hartree–Fock": 2521.7, "MP2": 2516.7, "CCSD(T)": 2517.3, "ZBL": 2418.4, "Kr–C": 2416.7, "Molière": 2690.5}, {"distance_Å": 0.45, "r²SCAN": 1806.0, "LDA": 1796.9, "PBE0": 1804.8, "ωB97M-V": 1806.3, "Hartree–Fock": 1811.9, "MP2": 1806.5, "CCSD(T)": 1807.3, "ZBL": 1744.4, "Kr–C": 1743.9, "Molière": 2018.0}, {"distance_Å": 0.5, "r²SCAN": 1331.4, "LDA": 1323.3, "PBE0": 1330.4, "ωB97M-V": 1331.7, "Hartree–Fock": 1337.0, "MP2": 1331.8, "CCSD(T)": 1332.6, "ZBL": 1286.0, "Kr–C": 1284.3, "Molière": 1540.1}, {"distance_Å": 0.6, "r²SCAN": 773.1, "LDA": 766.5, "PBE0": 772.4, "ωB97M-V": 773.5, "Hartree–Fock": 778.3, "MP2": 773.7, "CCSD(T)": 774.3, "ZBL": 736.0, "Kr–C": 731.6, "Molière": 930.5}, {"distance_Å": 0.7, "r²SCAN": 475.2, "LDA": 470.0, "PBE0": 474.9, "ωB97M-V": 475.7, "Hartree–Fock": 480.2, "MP2": 475.4, "CCSD(T)": 476.3, "ZBL": 443.7, "Kr–C": 438.8, "Molière": 581.3}, {"distance_Å": 0.8, "r²SCAN": 289.9, "LDA": 285.9, "PBE0": 289.8, "ωB97M-V": 290.4, "Hartree–Fock": 294.2, "MP2": 290.0, "CCSD(T)": 290.8, "ZBL": 278.1, "Kr–C": 273.6, "Molière": 371.5}, {"distance_Å": 0.9, "r²SCAN": 176.4, "LDA": 173.4, "PBE0": 176.4, "ωB97M-V": 176.7, "Hartree–Fock": 179.4, "MP2": 176.3, "CCSD(T)": 176.9, "ZBL": 179.5, "Kr–C": 175.7, "Molière": 241.4}, {"distance_Å": 1.0, "r²SCAN": 109.7, "LDA": 107.3, "PBE0": 109.9, "ωB97M-V": 110.0, "Hartree–Fock": 112.4, "MP2": 109.6, "CCSD(T)": 110.1, "ZBL": 118.8, "Kr–C": 115.4, "Molière": 158.8}, {"distance_Å": 1.1, "r²SCAN": 69.96, "LDA": 67.94, "PBE0": 70.18, "ωB97M-V": 70.26, "Hartree–Fock": 72.71, "MP2": 69.76, "CCSD(T)": 70.34, "ZBL": 80.22, "Kr–C": 77.16, "Molière": 105.6}, {"distance_Å": 1.2, "r²SCAN": 45.67, "LDA": 43.92, "PBE0": 45.93, "ωB97M-V": 45.96, "Hartree–Fock": 48.43, "MP2": 45.48, "CCSD(T)": 46.07, "ZBL": 55.17, "Kr–C": 52.28, "Molière": 70.79}, {"distance_Å": 1.3, "r²SCAN": 30.25, "LDA": 28.68, "PBE0": 30.52, "ωB97M-V": 30.52, "Hartree–Fock": 33.04, "MP2": 30.1, "CCSD(T)": 30.67, "ZBL": 38.57, "Kr–C": 35.81, "Molière": 47.79}, {"distance_Å": 1.4, "r²SCAN": 20.09, "LDA": 18.67, "PBE0": 20.36, "ωB97M-V": 20.36, "Hartree–Fock": 22.89, "MP2": 20.09, "CCSD(T)": 20.53, "ZBL": 27.37, "Kr–C": 24.74, "Molière": 32.45}, {"distance_Å": 1.5, "r²SCAN": 13.25, "LDA": 11.96, "PBE0": 13.51, "ωB97M-V": 13.51, "Hartree–Fock": 16.0, "MP2": 13.22, "CCSD(T)": 13.75, "ZBL": 19.69, "Kr–C": 17.21, "Molière": 22.15}, {"distance_Å": 1.6, "r²SCAN": 8.589, "LDA": 7.422, "PBE0": 8.832, "ωB97M-V": 8.835, "Hartree–Fock": 11.22, "MP2": 8.639, "CCSD(T)": 9.094, "ZBL": 14.34, "Kr–C": 12.04, "Molière": 15.19}, {"distance_Å": 1.8, "r²SCAN": 3.283, "LDA": 2.342, "PBE0": 3.484, "ωB97M-V": 3.499, "Hartree–Fock": 5.578, "MP2": 3.557, "ZBL": 7.876, "Kr–C": 5.972, "Molière": 7.22}, {"distance_Å": 2.0, "r²SCAN": 0.988, "LDA": 0.224, "PBE0": 1.142, "ωB97M-V": 1.164, "Hartree–Fock": 2.5, "MP2": 1.344, "CCSD(T)": 1.433, "ZBL": 4.497, "Kr–C": 3.005, "Molière": 3.475}, {"distance_Å": 2.2, "r²SCAN": 0.143, "LDA": -0.465, "PBE0": 0.277, "ωB97M-V": 0.312, "Hartree–Fock": 0.983, "MP2": 0.585, "CCSD(T)": 0.596, "ZBL": 2.651, "Kr–C": 1.529, "Molière": 1.69}, {"distance_Å": 2.4, "r²SCAN": -0.332, "LDA": -0.606, "PBE0": -0.223, "ωB97M-V": -0.16, "Hartree–Fock": 0.358, "MP2": 0.24, "CCSD(T)": 0.135, "ZBL": 1.603, "Kr–C": 0.784, "Molière": 0.828}, {"distance_Å": 2.6, "r²SCAN": -0.444, "LDA": -0.678, "PBE0": -0.351, "ωB97M-V": -0.279, "Hartree–Fock": 0.168, "MP2": 0.115, "CCSD(T)": -0.021, "ZBL": 0.988, "Kr–C": 0.405, "Molière": 0.409}], "closest_approach": {"about": "The turning point of a head-on collision with that energy in the centre-of-mass frame, by interpolating each method's energies.", "values": [{"energy_eV": 1, "distance_Å": {"r²SCAN": 1.998, "LDA": 1.901, "PBE0": 2.023, "ωB97M-V": 2.027, "Hartree–Fock": 2.196, "MP2": 2.069, "CCSD(T)": 2.087, "ZBL": 2.595, "Kr–C": 2.327, "Molière": 2.347}, "formulas'_errors_in_%_of_r²SCAN's_distance": {"ZBL": 29.9, "Kr–C": 16.5, "Molière": 17.5}, "of_the_methods_but_Hartree–Fock": {"spread_in_%_of_r²SCAN's_distance": 9.3, "against_ZBL": "all stop the atoms closer together"}}, {"energy_eV": 3, "distance_Å": {"r²SCAN": 1.817, "LDA": 1.762, "PBE0": 1.829, "ωB97M-V": 1.83, "Hartree–Fock": 1.957, "MP2": 1.836, "CCSD(T)": 1.838, "ZBL": 2.152, "Kr–C": 2.001, "Molière": 2.041}, "formulas'_errors_in_%_of_r²SCAN's_distance": {"ZBL": 18.4, "Kr–C": 10.1, "Molière": 12.3}, "of_the_methods_but_Hartree–Fock": {"spread_in_%_of_r²SCAN's_distance": 4.2, "against_ZBL": "all stop the atoms closer together"}}, {"energy_eV": 10, "distance_Å": {"r²SCAN": 1.566, "LDA": 1.539, "PBE0": 1.571, "ωB97M-V": 1.571, "Hartree–Fock": 1.633, "MP2": 1.566, "CCSD(T)": 1.578, "ZBL": 1.719, "Kr–C": 1.652, "Molière": 1.712}, "formulas'_errors_in_%_of_r²SCAN's_distance": {"ZBL": 9.8, "Kr–C": 5.5, "Molière": 9.3}, "of_the_methods_but_Hartree–Fock": {"spread_in_%_of_r²SCAN's_distance": 2.5, "against_ZBL": "all stop the atoms closer together"}}, {"energy_eV": 30, "distance_Å": {"r²SCAN": 1.302, "LDA": 1.289, "PBE0": 1.304, "ωB97M-V": 1.304, "Hartree–Fock": 1.326, "MP2": 1.301, "CCSD(T)": 1.305, "ZBL": 1.373, "Kr–C": 1.348, "Molière": 1.42}, "formulas'_errors_in_%_of_r²SCAN's_distance": {"ZBL": 5.4, "Kr–C": 3.5, "Molière": 9.1}, "of_the_methods_but_Hartree–Fock": {"spread_in_%_of_r²SCAN's_distance": 1.2, "against_ZBL": "all stop the atoms closer together"}}, {"energy_eV": 100, "distance_Å": {"r²SCAN": 1.02, "LDA": 1.015, "PBE0": 1.021, "ωB97M-V": 1.021, "Hartree–Fock": 1.026, "MP2": 1.02, "CCSD(T)": 1.021, "ZBL": 1.043, "Kr–C": 1.035, "Molière": 1.113}, "formulas'_errors_in_%_of_r²SCAN's_distance": {"ZBL": 2.3, "Kr–C": 1.5, "Molière": 9.1}, "of_the_methods_but_Hartree–Fock": {"spread_in_%_of_r²SCAN's_distance": 0.6, "against_ZBL": "all stop the atoms closer together"}}, {"energy_eV": 300, "distance_Å": {"r²SCAN": 0.793, "LDA": 0.79, "PBE0": 0.793, "ωB97M-V": 0.793, "Hartree–Fock": 0.796, "MP2": 0.793, "CCSD(T)": 0.794, "ZBL": 0.783, "Kr–C": 0.78, "Molière": 0.849}, "formulas'_errors_in_%_of_r²SCAN's_distance": {"ZBL": -1.2, "Kr–C": -1.7, "Molière": 7.1}, "of_the_methods_but_Hartree–Fock": {"spread_in_%_of_r²SCAN's_distance": 0.4, "against_ZBL": "all stop the atoms farther apart"}}, {"energy_eV": 1000, "distance_Å": {"r²SCAN": 0.551, "LDA": 0.55, "PBE0": 0.551, "ωB97M-V": 0.551, "Hartree–Fock": 0.552, "MP2": 0.551, "CCSD(T)": 0.551, "ZBL": 0.544, "Kr–C": 0.543, "Molière": 0.585}, "formulas'_errors_in_%_of_r²SCAN's_distance": {"ZBL": -1.3, "Kr–C": -1.4, "Molière": 6.2}, "of_the_methods_but_Hartree–Fock": {"spread_in_%_of_r²SCAN's_distance": 0.3, "against_ZBL": "all stop the atoms farther apart"}}, {"energy_eV": 3000, "distance_Å": {"r²SCAN": 0.3748, "LDA": 0.3742, "PBE0": 0.3747, "ωB97M-V": 0.3748, "Hartree–Fock": 0.3752, "MP2": 0.3749, "CCSD(T)": 0.3749, "ZBL": 0.369, "Kr–C": 0.3687, "Molière": 0.382}, "formulas'_errors_in_%_of_r²SCAN's_distance": {"ZBL": -1.5, "Kr–C": -1.6, "Molière": 1.9}, "of_the_methods_but_Hartree–Fock": {"spread_in_%_of_r²SCAN's_distance": 0.2, "against_ZBL": "all stop the atoms farther apart"}}]}, "momentum_transfer_cross_section": {"about": "The classical scattering integral of 1 − cos θ over the impact area, at that energy in the centre-of-mass frame, by our own quadrature. A calculated curve counts only where it's positive, so the pair's attraction is left out. The nuclear stopping is the energy that the moving atom loses to one at rest, integrated over the impact area, and so is that area times half its loss in a head-on collision. It's for the elements' mean masses, and leaves out electronic stopping.", "values": [{"energy_eV": 100, "area_Å²": {"r²SCAN": 3.81, "LDA": 3.77, "PBE0": 3.82, "ωB97M-V": 3.82, "Hartree–Fock": 3.87, "MP2": 3.8, "CCSD(T)": 3.82, "ZBL": 4.05, "Kr–C": 3.98, "Molière": 4.54}, "formulas'_errors_in_%_of_r²SCAN's_area": {"ZBL": 6.2, "Kr–C": 4.3, "Molière": 19.0}, "nuclear_stopping": {"P on Cd": {"energy_in_the_laboratory_eV": 128, "eV_Å²": {"r²SCAN": 165.0, "ZBL": 175.0}}, "Cd on P": {"energy_in_the_laboratory_eV": 463, "eV_Å²": {"r²SCAN": 598.0, "ZBL": 635.0}}}}, {"energy_eV": 300, "area_Å²": {"r²SCAN": 2.35, "LDA": 2.34, "PBE0": 2.35, "ωB97M-V": 2.35, "Hartree–Fock": 2.36, "MP2": 2.35, "CCSD(T)": 2.35, "ZBL": 2.35, "Kr–C": 2.33, "Molière": 2.75}, "formulas'_errors_in_%_of_r²SCAN's_area": {"ZBL": 0.1, "Kr–C": -0.8, "Molière": 16.9}, "nuclear_stopping": {"P on Cd": {"energy_in_the_laboratory_eV": 383, "eV_Å²": {"r²SCAN": 305.0, "ZBL": 305.0}}, "Cd on P": {"energy_in_the_laboratory_eV": 1389, "eV_Å²": {"r²SCAN": 1110.0, "ZBL": 1110.0}}}}, {"energy_eV": 1000, "area_Å²": {"r²SCAN": 1.23, "LDA": 1.22, "PBE0": 1.23, "ωB97M-V": 1.23, "Hartree–Fock": 1.24, "MP2": 1.23, "CCSD(T)": 1.23, "ZBL": 1.19, "Kr–C": 1.18, "Molière": 1.4}, "formulas'_errors_in_%_of_r²SCAN's_area": {"ZBL": -3.7, "Kr–C": -4.1, "Molière": 13.3}, "nuclear_stopping": {"P on Cd": {"energy_in_the_laboratory_eV": 1276, "eV_Å²": {"r²SCAN": 532.0, "ZBL": 512.0}}, "Cd on P": {"energy_in_the_laboratory_eV": 4629, "eV_Å²": {"r²SCAN": 1930.0, "ZBL": 1860.0}}}}, {"energy_eV": 3000, "area_Å²": {"r²SCAN": 0.591, "LDA": 0.589, "PBE0": 0.591, "ωB97M-V": 0.591, "Hartree–Fock": 0.593, "MP2": 0.592, "CCSD(T)": 0.592, "ZBL": 0.574, "Kr–C": 0.574, "Molière": 0.644}, "formulas'_errors_in_%_of_r²SCAN's_area": {"ZBL": -3.0, "Kr–C": -3.0, "Molière": 8.8}, "nuclear_stopping": {"P on Cd": {"energy_in_the_laboratory_eV": 3827, "eV_Å²": {"r²SCAN": 767.0, "ZBL": 744.0}}, "Cd on P": {"energy_in_the_laboratory_eV": 13888, "eV_Å²": {"r²SCAN": 2780.0, "ZBL": 2700.0}}}}]}, "electronic_states": {"about": "In r²SCAN. The screening is the energy as a share of the bare nuclei's repulsion. The spin is the excess of electrons with one spin over those with the other, or 2S. Where S² is well over S(S + 1), the determinant mixes several spin states, and its spin needn't be the true ground state's. Other methods' spins are given where their lowest configuration's differs. A dipole is positive if the second atom's end is. The next configuration's energy is over the lowest's, and is given only where one that was run lies within 1 eV. It has to differ in its numbers of σ, π, δ or φ electrons, or of doubly filled orbitals.", "values": [{"distance_Å": 0.25, "screening": 0.187, "electrons": "24 σ, 28 π, 11 δ", "spin": 1, "S²": 0.75, "highest_filled_level_eV": -7.66, "dipole_D": -1.46, "starts_tried": 12}, {"distance_Å": 0.3, "screening": 0.149, "electrons": "25 σ, 28 π, 10 δ", "spin": 3, "S²": 3.77, "highest_filled_level_eV": -7.3, "dipole_D": -0.36, "spin_in_other_methods": {"Hartree–Fock": 1}, "next_configuration_eV": 0.96, "starts_tried": 17}, {"distance_Å": 0.35, "screening": 0.121, "electrons": "26 σ, 28 π, 9 δ", "spin": 1, "S²": 0.75, "highest_filled_level_eV": -5.61, "dipole_D": -1.43, "starts_tried": 8}, {"distance_Å": 0.4, "screening": 0.097, "electrons": "26 σ, 28 π, 9 δ", "spin": 1, "S²": 0.76, "highest_filled_level_eV": -2.08, "dipole_D": -1.39, "starts_tried": 8}, {"distance_Å": 0.45, "screening": 0.0784, "electrons": "27 σ, 28 π, 8 δ", "spin": 1, "S²": 0.75, "highest_filled_level_eV": -1.77, "dipole_D": -1.3, "starts_tried": 8}, {"distance_Å": 0.5, "screening": 0.0642, "electrons": "27 σ, 28 π, 8 δ", "spin": 1, "S²": 0.75, "highest_filled_level_eV": -1.88, "dipole_D": -0.36, "starts_tried": 8}, {"distance_Å": 0.6, "screening": 0.0447, "electrons": "27 σ, 28 π, 8 δ", "spin": 1, "S²": 0.75, "highest_filled_level_eV": -2.11, "dipole_D": 1.2, "starts_tried": 6}, {"distance_Å": 0.7, "screening": 0.0321, "electrons": "27 σ, 28 π, 8 δ", "spin": 1, "S²": 0.75, "highest_filled_level_eV": -4.88, "dipole_D": 0.64, "starts_tried": 6}, {"distance_Å": 0.8, "screening": 0.0224, "electrons": "27 σ, 28 π, 8 δ", "spin": 1, "S²": 0.76, "highest_filled_level_eV": -6.96, "dipole_D": 1.64, "starts_tried": 6}, {"distance_Å": 0.9, "screening": 0.0153, "electrons": "27 σ, 28 π, 8 δ", "spin": 1, "S²": 0.76, "highest_filled_level_eV": -6.36, "dipole_D": 1.48, "next_configuration_eV": 0.57, "starts_tried": 6}, {"distance_Å": 1.0, "screening": 0.0106, "electrons": "28 σ, 27 π, 8 δ", "spin": 1, "S²": 0.76, "highest_filled_level_eV": -6.3, "dipole_D": 0.03, "next_configuration_eV": 0.13, "starts_tried": 6}, {"distance_Å": 1.1, "screening": 0.00742, "electrons": "28 σ, 27 π, 8 δ", "spin": 1, "S²": 0.76, "highest_filled_level_eV": -6.02, "dipole_D": 0.44, "next_configuration_eV": 0.56, "starts_tried": 6}, {"distance_Å": 1.2, "screening": 0.00529, "electrons": "28 σ, 27 π, 8 δ", "spin": 1, "S²": 0.76, "highest_filled_level_eV": -5.83, "dipole_D": 0.81, "next_configuration_eV": 0.86, "starts_tried": 7}, {"distance_Å": 1.3, "screening": 0.00379, "electrons": "28 σ, 27 π, 8 δ", "spin": 1, "S²": 0.76, "highest_filled_level_eV": -5.68, "dipole_D": 1.17, "starts_tried": 9}, {"distance_Å": 1.4, "screening": 0.00271, "electrons": "28 σ, 27 π, 8 δ", "spin": 1, "S²": 0.76, "highest_filled_level_eV": -5.55, "dipole_D": 1.56, "starts_tried": 9}, {"distance_Å": 1.5, "screening": 0.00192, "electrons": "28 σ, 27 π, 8 δ", "spin": 1, "S²": 0.76, "highest_filled_level_eV": -5.42, "dipole_D": 1.96, "starts_tried": 10}, {"distance_Å": 1.6, "screening": 0.00133, "electrons": "28 σ, 27 π, 8 δ", "spin": 1, "S²": 0.76, "highest_filled_level_eV": -5.29, "dipole_D": 2.36, "starts_tried": 11}, {"distance_Å": 1.8, "screening": 0.00057, "electrons": "28 σ, 27 π, 8 δ", "spin": 1, "S²": 0.76, "highest_filled_level_eV": -5.02, "dipole_D": 3.09, "next_configuration_eV": 0.94, "starts_tried": 12}, {"distance_Å": 2.0, "screening": 0.000191, "electrons": "28 σ, 27 π, 8 δ", "spin": 1, "S²": 0.76, "highest_filled_level_eV": -4.76, "dipole_D": 3.65, "spin_in_other_methods": {"Hartree–Fock": 3}, "next_configuration_eV": 0.41, "starts_tried": 13}, {"distance_Å": 2.2, "screening": 3.04e-05, "electrons": "29 σ, 26 π, 8 δ", "spin": 3, "S²": 3.76, "highest_filled_level_eV": -4.55, "dipole_D": 0.44, "spin_in_other_methods": {"LDA": 1, "ωB97M-V": 1, "MP2": 1, "CCSD(T)": 1}, "next_configuration_eV": 0.04, "starts_tried": 15}, {"distance_Å": 2.4, "screening": -7.7e-05, "electrons": "29 σ, 26 π, 8 δ", "spin": 3, "S²": 3.76, "highest_filled_level_eV": -4.73, "dipole_D": 0.72, "next_configuration_eV": 0.41, "starts_tried": 14}, {"distance_Å": 2.6, "screening": -0.000111, "electrons": "29 σ, 26 π, 8 δ", "spin": 3, "S²": 3.77, "highest_filled_level_eV": -4.9, "dipole_D": 0.94, "next_configuration_eV": 0.72, "starts_tried": 14}]}, "convergence_with_the_basis": [{"distance_Å": 0.4, "r²SCAN_eV": {"double_zeta": 2535.0, "triple_zeta": 2515.1, "quadruple_zeta": 2512.1}, "triple_over_quadruple_in_%": 0.1}, {"distance_Å": 0.8, "r²SCAN_eV": {"double_zeta": 293.1, "triple_zeta": 289.9, "quadruple_zeta": 289.4}, "triple_over_quadruple_in_%": 0.2}, {"distance_Å": 1.3, "r²SCAN_eV": {"double_zeta": 31.03, "triple_zeta": 30.25, "quadruple_zeta": 30.14}, "triple_over_quadruple_in_%": 0.4}, {"distance_Å": 1.8, "r²SCAN_eV": {"double_zeta": 3.485, "triple_zeta": 3.283, "quadruple_zeta": 3.263}, "triple_over_quadruple_in_%": 0.6}], "against_VASP": {"about": "How close VASP's PAW files can come. These are other runs than those above: r²SCAN without spin and with Fermi smearing of 0.3 eV, for the pair and its atoms, so that both codes treat spin and occupations alike. The values are free energies. VASP had its PBE-made files, a cubic box of 11 Å and the stated cutoff. Its error is against PySCF with all electrons, and includes those of its frozen cores, its overlapping spheres, its cutoff and its box, and that of PySCF's basis. The box's reached 3.5% in tests with Cs, at 3 eV. VASP's error is given as a percentage only where the all-electron repulsion is over 3 eV. A null is a run that didn't converge or finish, as VASP's may not where its spheres overlap far.", "values": [{"distance_Å": 0.9, "all_electrons_eV": 175.0, "VASP_eV": {"P and Cd at 400 eV": 111.8, "P_h and Cd_sv_GW at 900 eV": 127.6}, "error_in_%": {"P and Cd at 400 eV": -36.1, "P_h and Cd_sv_GW at 900 eV": -27.1}}, {"distance_Å": 1.0, "all_electrons_eV": 108.1, "VASP_eV": {"P and Cd at 400 eV": 78.84, "P_h and Cd_sv_GW at 900 eV": 89.47}, "error_in_%": {"P and Cd at 400 eV": -27.1, "P_h and Cd_sv_GW at 900 eV": -17.2}}, {"distance_Å": 1.1, "all_electrons_eV": 68.41, "VASP_eV": {"P and Cd at 400 eV": 56.29, "P_h and Cd_sv_GW at 900 eV": 62.3}, "error_in_%": {"P and Cd at 400 eV": -17.7, "P_h and Cd_sv_GW at 900 eV": -8.9}}, {"distance_Å": 1.2, "all_electrons_eV": 44.15, "VASP_eV": {"P and Cd at 400 eV": 40.0, "P_h and Cd_sv_GW at 900 eV": 42.55}, "error_in_%": {"P and Cd at 400 eV": -9.4, "P_h and Cd_sv_GW at 900 eV": -3.6}}, {"distance_Å": 1.3, "all_electrons_eV": 28.73, "VASP_eV": {"P and Cd at 400 eV": 27.84, "P_h and Cd_sv_GW at 900 eV": 28.42}, "error_in_%": {"P and Cd at 400 eV": -3.1, "P_h and Cd_sv_GW at 900 eV": -1.1}}, {"distance_Å": 1.4, "all_electrons_eV": 18.59, "VASP_eV": {"P and Cd at 400 eV": 18.76, "P_h and Cd_sv_GW at 900 eV": 18.53}, "error_in_%": {"P and Cd at 400 eV": 0.9, "P_h and Cd_sv_GW at 900 eV": -0.3}}, {"distance_Å": 1.5, "all_electrons_eV": 11.76, "VASP_eV": {"P and Cd at 400 eV": 12.12, "P_h and Cd_sv_GW at 900 eV": 11.72}, "error_in_%": {"P and Cd at 400 eV": 3.1, "P_h and Cd_sv_GW at 900 eV": -0.3}}, {"distance_Å": 1.6, "all_electrons_eV": 7.114, "VASP_eV": {"P and Cd at 400 eV": 7.408, "P_h and Cd_sv_GW at 900 eV": 7.077}, "error_in_%": {"P and Cd at 400 eV": 4.1, "P_h and Cd_sv_GW at 900 eV": -0.5}}, {"distance_Å": 1.8, "all_electrons_eV": 1.837, "VASP_eV": {"P and Cd at 400 eV": 1.949, "P_h and Cd_sv_GW at 900 eV": 1.812}}, {"distance_Å": 2.0, "all_electrons_eV": -0.447, "VASP_eV": {"P and Cd at 400 eV": -0.4, "P_h and Cd_sv_GW at 900 eV": -0.461}}, {"distance_Å": 2.2, "all_electrons_eV": -1.283, "VASP_eV": {"P and Cd at 400 eV": -1.255, "P_h and Cd_sv_GW at 900 eV": -1.29}}]}, "notes_on_the_results": {"doubts": ["CCSD(T) isn't given at 1.8 Å, where its two bases seem to have ended in unlike determinants.", "At 0.6 Å a coupled-cluster amplitude is over 0.25, so one determinant describes the pair poorly, and MP2 and CCSD(T) are less sure there."]}, "run_times": ["a free atom's levels in PySCF, in r²SCAN and then Hartree–Fock, to choose its frozen core, 2 runs (1 atoms): 3 s each on 16 vCPUs (AMD EPYC).", "all-electron runs of a free atom in PySCF: a search of its configurations in r²SCAN, and then LDA, PBE0, ωB97M-V, Hartree–Fock, MP2 and CCSD(T), 2 runs (1 atoms): 10 to 22 s each on 16 vCPUs (AMD EPYC).", "all-electron runs of the pair at each distance in PySCF: a search of its configurations in r²SCAN, and then LDA, PBE0, ωB97M-V, Hartree–Fock, MP2 and CCSD(T) (2 atoms): 2,784 s on 32 vCPUs (AMD EPYC).", "a search of the pair's configurations, in all-electron Hartree–Fock in PySCF (2 atoms): 534 s on 16 vCPUs (Intel Xeon).", "all-electron r²SCAN single points without spin in PySCF, of the pair and its atoms (2 atoms): 93 s on 16 vCPUs (AMD EPYC)."]}